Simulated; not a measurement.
{"formula": "HfIrPtZn", "space_group": "F-43m", "property": "orbital make-up of the electronic states", "method": {"name": "r²SCAN, with Löwdin's projections of the states", "program": "our DFT code", "known_error": "In our tests on 61 crystals, our DFT code and VASP agreed within 0.05 eV on a centre and 1 point on a share nine times in ten, but another choice of orbitals often changes a share by 10 to 60% of itself, and typically moves a centre by 0.1 eV, or by 0.3 for an early metal's d and 0.7 for a metal's p."}, "notes": ["Our DFT code projects the states on free atoms' orbitals, made orthogonal by Löwdin's method, and our own script averages over energy, so counts and shares are approximate.", "A shell's centre is the mean energy of the middle 80% of its filled states, over all its element's atoms, and its marks are the means around their 10% and 90% points. Its count includes its share of the bonds, so a formally empty shell has one too.", "In our tests against measurement (in arXiv:1505.05245 and arXiv:2007.11150), r²SCAN put the d states of Zn and Cd 1.6 to 3.2 eV too high.", "Energies are from the Fermi level, and states are counted down to −12 eV, or −17 for Hf 5d and Zn 3d. A shell may have gaps between its marks, so its centre is a mean and needn't be a level. Weight in a distant band can pull a mark far out, and the centre too.", "Densities of states are of both spins, and are converged to about 5%, except beside narrow peaks and in dips. Those at the Fermi level are averaged over about 0.1 eV, so beside a steep edge they take in its tail.", "The rest of the states lies in shells that aren't named, such as most elements' outer s, or in no orbital, as between the atoms. Most metals' empty p shells aren't projected on, so their neighbours' counts and shares take in part of that weight.", "These states are calculated without spin–orbit coupling, which would split Hf 5d, Ir 5d and Pt 5d."], "structure": {"cell": {"a": 6.334}, "sites": [["Hf", "4a", 0, 0, 0], ["Ir", "4c", 0.25, 0.25, 0.25], ["Pt", "4d", 0.75, 0.75, 0.75], ["Zn", "4b", 0.5, 0.5, 0.5]], "relaxed_in": "r²SCAN", "starting_structure": "a calculated one from the Alexandria database"}, "values": {"filled_shells": {"Hf 5d": {"electrons_per_atom": 3.1, "centre_eV": -3.78, "lower_mark_eV": -6.7, "upper_mark_eV": -1.0}, "Ir 5d": {"electrons_per_atom": 8.2, "centre_eV": -3.08, "lower_mark_eV": -5.4, "upper_mark_eV": -1.6}, "Pt 5d": {"electrons_per_atom": 9.0, "centre_eV": -4.15, "lower_mark_eV": -5.9, "upper_mark_eV": -2.1}, "Zn 3d": {"electrons_per_atom": 10.0, "centre_eV": -7.59, "lower_mark_eV": -7.8, "upper_mark_eV": -6.7}}, "states_at_the_fermi_level_per_eV_per_atom": 0.51, "mean_states_per_eV_per_atom_in_ranges_from_the_fermi_level": {"−1.5 to 0 eV": 0.33, "−0.3 to 0 eV": 0.68, "0 to 0.3 eV": 0.52, "0 to 1.5 eV": 0.5}, "shares_at_the_fermi_level_percent": {"Ir 5d": 30, "Hf 5d": 23, "Pt 5d": 21, "the rest": 25}, "states_at_the_fermi_level_per_eV_per_atom_of_its_element": {"Hf 5d": 0.47, "Ir 5d": 0.62, "Pt 5d": 0.44, "Zn 3d": 0.007}}, "ground_state": {"method": "r²SCAN", "program": "our DFT code", "energy_above_hull_meV_per_atom": 87, "magnetic_order": "none"}, "notes_on_the_results": {"notes": ["Within 1.5 eV of the Fermi level the density of states, per eV and atom and averaged over about 0.1 eV, is highest (0.73) at −0.20 eV. Within 1.5 eV of the Fermi level it is lowest (0.060) at −0.60 eV."]}, "run_times": {"this_property": ["Our DFT code, r²SCAN single point with density of states (4 atoms, 10×10×10 k-mesh, 18×18×18 k-mesh for the density of states): 35 s on 4 vCPUs (Intel Xeon)."]}}